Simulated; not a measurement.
{"formula": "Sc3ZrAl8", "space_group": "R3m", "property": "electric field gradients and quadrupole couplings", "method": {"name": "r²SCAN", "program": "dft", "known_error": "In our tests on 74 crystals, 83 quadrupole couplings of various elements lay typically 10% from the measured ones, and within 25% four times in five, though small ones can be far off."}, "notes": ["The gradients are for atoms at rest. Vzz is the tensor's principal value of largest size. A coupling is the size of eQVzz/h, for the isotope's tabulated quadrupole moment Q (Stone, IAEA, INDC(NDS)-0833, 2021). A site's number counts its element's sites in the structure's order."], "caution": "Some of these results are doubtful; see the notes after them.", "values": {"sites": {"Sc1": {"Vzz_1e21_V_per_m2": 0.58, "asymmetry": 0.0, "isotope": "45Sc", "quadrupole_coupling_size_MHz": 3.11, "highest_NQR_line_MHz": 0.666}, "Sc2": {"Vzz_1e21_V_per_m2": -0.06, "asymmetry": 0.0, "isotope": "45Sc", "quadrupole_coupling_size_MHz": 0.329, "highest_NQR_line_MHz": 0.071}, "Sc3": {"Vzz_1e21_V_per_m2": -0.6, "asymmetry": 0.0, "isotope": "45Sc", "quadrupole_coupling_size_MHz": 3.18, "highest_NQR_line_MHz": 0.68}, "Zr": {"Vzz_1e21_V_per_m2": 0.11, "asymmetry": 0.0, "isotope": "91Zr", "quadrupole_coupling_size_MHz": 0.459, "highest_NQR_line_MHz": 0.138}, "Al1": {"Vzz_1e21_V_per_m2": 0.63, "asymmetry": 0.0, "Vzz_axis": "along c", "isotope": "27Al", "quadrupole_coupling_size_MHz": 2.22, "highest_NQR_line_MHz": 0.667}, "Al2": {"Vzz_1e21_V_per_m2": 0.61, "asymmetry": 0.0, "Vzz_axis": "along c", "isotope": "27Al", "quadrupole_coupling_size_MHz": 2.15, "highest_NQR_line_MHz": 0.644}, "Al3": {"Vzz_1e21_V_per_m2": 0.57, "asymmetry": 0.3, "Vzz_axis": "at 36° to its shortest bond (to Al)", "isotope": "27Al", "quadrupole_coupling_size_MHz": 2.03, "highest_NQR_line_MHz": 0.597}, "Al4": {"Vzz_1e21_V_per_m2": 0.65, "asymmetry": 0.21, "Vzz_axis": "at 36° to its shortest bond (to Al)", "isotope": "27Al", "quadrupole_coupling_size_MHz": 2.31, "highest_NQR_line_MHz": 0.687}}}, "structure": {"cell": {"a": 5.33, "c": 26.115}, "sites": [["Sc", "3a", 0, 0, 0], ["Sc", "3a", 0, 0, 0.1249], ["Sc", "3a", 0, 0, 0.5002], ["Zr", "3a", 0, 0, 0.6251], ["Al", "3a", 0, 0, 0.3127], ["Al", "3a", 0, 0, 0.8124], ["Al", "9b", 0.1669, 0.8331, 0.3953], ["Al", "9b", 0.1665, 0.8335, 0.8965]], "relaxed_in": "r²SCAN", "starting_structure": "a calculated one from the Alexandria database"}, "ground_state": {"method": "r²SCAN", "program": "dft", "energy_above_hull_meV_per_atom": 0, "magnetic_order": "none"}, "notes_on_the_results": {"notes": ["By Löwdin's projections, Al1's p orbital along the axis of Vzz holds 0.68 electrons, and the two across it 0.86 each on average; Al2's p orbital along the axis of Vzz holds 0.70 electrons, and the two across it 0.89 each on average; Al4's p orbital along the axis of Vzz holds 0.69 electrons, and the two across it 0.87 each on average. These counts move charge from anions to cations, so they compare only between sites with like neighbours, and to about 0.03 electron. In our tests an imbalance of under 0.2 electron followed the gradient poorly.", "At Sc1, Sc2, Sc3 and Zr, a coarser mesh of k-points may change the gradient by up to a quarter, or by 0.04 × 10²¹ V/m² where it is small."]}, "run_times": {"this_property": ["r²SCAN single point with electric field gradients (12 atoms, 864 k-points): 11 s on 16 vCPUs (AMD EPYC).", "r²SCAN single point with electric field gradients (12 atoms, 500 k-points): 20 s on 4 vCPUs (AMD EPYC).", "r²SCAN single point (12 atoms, 500 k-points): 27 s on 4 vCPUs (AMD EPYC).", "Together these used 6.1 vCPU-minutes."]}}